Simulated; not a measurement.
{"formula": "Y8CAs3S3", "space_group": "R-3m", "property": "orbital make-up of the electronic states", "method": {"name": "r²SCAN, with Löwdin's projections of the states", "program": "our DFT code", "known_error": "In our tests on 61 crystals, our DFT code and VASP agreed within 0.05 eV on a centre and 1 point on a share nine times in ten, but another choice of orbitals often changes a share by 10 to 60% of itself, and typically moves a centre by 0.1 eV, or by 0.3 for an early metal's d and 0.7 for a metal's p."}, "notes": ["Our DFT code projects the states on free atoms' orbitals, made orthogonal by Löwdin's method, and our own script averages over energy, so counts and shares are approximate.", "A shell's centre is the mean energy of the middle 80% of its filled states, over all its element's atoms, and its marks are the means around their 10% and 90% points. Its count includes its share of the bonds, so a formally empty shell has one too.", "Energies are from the Fermi level, and states are counted down to −17 eV. A shell may have gaps between its marks, so its centre is a mean and needn't be a level. Weight in a distant band can pull a mark far out, and the centre too.", "Densities of states are of both spins, and are converged to about 5%, except beside narrow peaks and in dips. Those at the Fermi level are averaged over about 0.1 eV, so beside a steep edge they take in its tail.", "The rest of the states lies in shells that aren't named, such as most elements' outer s, or in no orbital, as between the atoms. Most metals' empty p shells aren't projected on, so their neighbours' counts and shares take in part of that weight.", "The d shell of Y is wide enough to take in part of the neighbours' states, so its weight in the filled states and at the Fermi level can be too high."], "structure": {"cell": {"a": 7.921, "c": 19.541}, "sites": [["Y", "6c", 0, 0, 0.2504], ["Y", "18h", 0.153, 0.847, 0.0756], ["C", "3a", 0, 0, 0], ["As", "9d", 0.5, 0, 0.5], ["S", "9e", 0.5, 0, 0]], "relaxed_in": "r²SCAN", "starting_structure": "a calculated one from the Alexandria database"}, "values": {"filled_shells": {"Y 4d": {"electrons_per_atom": 2.0, "centre_eV": null, "lower_mark_eV": null, "upper_mark_eV": -0.3}, "C 2p": {"electrons_per_atom": 3.4, "centre_eV": -2.27, "lower_mark_eV": -3.0, "upper_mark_eV": -2.0}, "As 4s": {"electrons_per_atom": 1.5, "centre_eV": -11.23, "lower_mark_eV": -11.5, "upper_mark_eV": -10.8}, "As 4p": {"electrons_per_atom": 3.9, "centre_eV": -3.1, "lower_mark_eV": -4.3, "upper_mark_eV": -2.1}, "S 3p": {"electrons_per_atom": 4.7, "centre_eV": -5.18, "lower_mark_eV": -5.9, "upper_mark_eV": -3.9}}, "states_at_the_fermi_level_per_eV_per_atom": 0.39, "mean_states_per_eV_per_atom_in_ranges_from_the_fermi_level": {"−1.5 to 0 eV": 0.22, "−0.3 to 0 eV": 0.45, "0 to 0.3 eV": 0.45, "0 to 1.5 eV": 0.42}, "shares_at_the_fermi_level_percent": {"Y 4d": 84, "As 4p": 5, "S 3p": 3, "C 2p": 1, "the rest": 7}, "states_at_the_fermi_level_per_eV_per_atom_of_its_element": {"Y 4d": 0.62, "C 2p": 0.038, "As 4s": 0.003, "As 4p": 0.093, "S 3p": 0.06}}, "ground_state": {"method": "r²SCAN", "program": "our DFT code", "energy_above_hull_meV_per_atom": 64, "magnetic_order": "none"}, "notes_on_the_results": {"notes": ["Part of Y 4d lies far down, among the s bands, which pull its lower mark down to −9.5 eV, and can pull its centre too, which comes out at −3.24 eV, so neither is given as a value.", "Within 1.5 eV of the Fermi level the density of states, per eV and atom and averaged over about 0.1 eV, is highest (0.62) at +1.20 eV. Unaveraged, it is under 0.002, as in a gap or a very light band, from about −1.72 to −1.22 eV."]}, "run_times": {"this_property": ["Our DFT code, r²SCAN single point with density of states (15 atoms, 6×6×6 k-mesh, 10×10×10 k-mesh for the density of states): 29 s on 16 vCPUs (AMD EPYC)."]}}